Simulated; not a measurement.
{"formula": "La2ThSe5", "space_group": "Pnma", "property": "spin–orbit splittings at the band edges", "method": {"name": "r²SCAN with spin–orbit coupling", "program": "dft", "known_error": "In our tests on 11 semiconductors with no atom heavier than tellurium, r²SCAN's split-off energies were typically 5% under the measured ones (in Carrier and Wei, arXiv:cond-mat/0403409), while its gaps are usually too narrow, and its spin splittings have had only one test against measurement (Sakano et al., arXiv:1205.3005)."}, "notes": ["The bands, and so the gap, were made self-consistent with spin–orbit coupling, with no atom moved.", "The crystal has an inversion, which with time reversal keeps every level twofold, so no band's spins are split.", "The remaining notes are on the crystal's structure and ground state.", "The gap in r²SCAN+rVV10 is typically 20 to 30% too narrow, by our tests.", "With spin–orbit coupling a gap in r²SCAN+rVV10 is usually too narrow, so it needn't be nearer the real one than the gap without."], "caution": "Some of these results are doubtful; see the notes after them.", "values": {"r²SCAN_gap_without_the_coupling_eV": 1.44, "r²SCAN_gap_with_the_coupling_eV": 1.31, "valence_top_at": "Γ", "conduction_bottom_at": "Γ", "valence_spin_splitting_meV": 0, "valence_spin_splitting_coefficient_α_eV_Å": 0, "conduction_spin_splitting_meV": 0, "conduction_spin_splitting_coefficient_α_eV_Å": 0}, "structure": {"cell": {"a": 12.591, "b": 8.671, "c": 7.945}, "sites": [["La", "8d", 0.1772, 0.0003, 0.0257], ["Th", "4c", 0.009, 0.25, 0.5758], ["Se", "4c", 0.0014, 0.25, 0.9586], ["Se", "4c", 0.1872, 0.25, 0.3319], ["Se", "4c", 0.2832, 0.25, 0.8049], ["Se", "8d", 0.0962, 0.5436, 0.6664]], "relaxed_in": "r²SCAN+rVV10", "starting_structure": "a calculated one from the Materials Project"}, "ground_state": {"method": "r²SCAN+rVV10", "program": "dft", "energy_above_hull_meV_per_atom": 0, "magnetic_order": "none"}, "notes_on_the_results": {"notes": ["Without the coupling, the valence edge at Γ has three levels within 243 meV. With it, the second pair of levels there lies 153 meV lower than the first, and the third 503 meV lower. The closest fit to one threefold level has a split-off energy of 386 meV. That doesn't count as a value, since without the coupling another level lies only 170 meV beyond them, and may be among those pairs.", "Without the coupling, the conduction edge isn't a threefold level that lies clear of the other bands, so it gets no split-off energy.", "The remaining notes are on the crystal's structure and ground state.", "The ground state's band edges weren't searched for again with spin–orbit coupling, so its gap with that may be too wide."]}, "run_times": {"this_property": ["r²SCAN single point (32 atoms, 18 k-points): 39 s on 4 vCPUs (AMD EPYC).", "r²SCAN single point (32 atoms, 48 k-points): 23 s on 16 vCPUs (AMD EPYC).", "r²SCAN single point with band energies, 2 runs (32 atoms, 18 k-points): 15 s (bands at 4 k-points) and 43 s (bands at 47 k-points) on 16 vCPUs (AMD EPYC).", "r²SCAN+SOC single point with band energies (32 atoms, 18 k-points, with a search for the band edges over many further k-points): 78 s on 16 vCPUs (AMD EPYC).", "Together these used 45 vCPU-minutes."]}}